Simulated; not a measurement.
{"series": "Ions by the loss of X from TiClX3, in the gas", "what_changes": "the ligand X", "about": "These values are gathered from the members' own records, and the series may have further members that aren't given here. A pair of members is compared in the methods that have both. The methods disagree on it if two put it in opposite orders, each by more than any stated margin, and it's otherwise too close to tell if one is within that margin. Signs are counted likewise. A percentage is null where the mean size is within the margin. Agreement between methods doesn't show that they're right.", "quantities": [{"quantity": "the threshold at 0 K of dissociative attachment, with the electron on what is lost, in eV", "methods_and_checks": ["A threshold is the least energy that an electron has to bring for the parts at rest, with no barrier or resonance calculated, and a negative one means that the step gives out energy. Single points in PySCF, in a triple-zeta basis with diffuse functions (quadruple zeta for CCSD(T)), on ωB97X-D3(BJ) structures, with a shared spin–orbit shift and, unless the value is vertical, zero-point energy. A member may never have been made. Each ion has the lowest form that any start reached. Other isomers weren't searched for, and may lie lower. Thresholds of attachment aren't checked against measurements."], "members": [{"member": "e⁻ + TiH3Cl → TiH2Cl + H⁻ (X = H)", "ωB97M-V": 1.44, "PBE0-D3(BJ)": 1.58, "r²SCAN-D4": 1.74, "B2GP-PLYP-D3(BJ)": 1.74, "CCSD(T)": 1.64}, {"member": "e⁻ + TiF3Cl → TiF2Cl + F⁻ (X = F)", "ωB97M-V": 2.1, "PBE0-D3(BJ)": 2.25, "r²SCAN-D4": 2.62, "B2GP-PLYP-D3(BJ)": 2.25, "CCSD(T)": 2.32}, {"member": "e⁻ + TiClBr3 → TiClBr2 + Br⁻ (X = Br)", "note": "ωB97M-V is 0.46 eV from CCSD(T) for this value, so the main value is unsure. CCSD(T) is unsure, since its triples move it by 0.73 eV for this value.", "ωB97M-V": -0.39, "PBE0-D3(BJ)": -0.11, "r²SCAN-D4": 0.19, "B2GP-PLYP-D3(BJ)": 0.27, "CCSD(T)": 0.07}, {"member": "e⁻ + TiCl(NH2)3 → TiCl(NH2)2 + NH2⁻ (X = NH2, amido)", "ωB97M-V": 2.75, "PBE0-D3(BJ)": 2.91, "r²SCAN-D4": 3.08, "B2GP-PLYP-D3(BJ)": 3.01, "CCSD(T)": 3.01}, {"member": "e⁻ + TiCl(OH)3 → TiCl(OH)2 + OH⁻ (X = OH, hydroxo)", "ωB97M-V": 2.57, "PBE0-D3(BJ)": 2.75, "r²SCAN-D4": 3.02, "B2GP-PLYP-D3(BJ)": 2.75, "CCSD(T)": 2.76}, {"member": "e⁻ + TiCl(OMe)3 → TiCl(OMe)2 + OCH3⁻ (X = OMe, methoxo)", "ωB97M-V": 2.34, "PBE0-D3(BJ)": 2.45, "r²SCAN-D4": 2.7, "B2GP-PLYP-D3(BJ)": 2.66}], "agreement": {"margin": 0.05, "all methods": {"on_each_member's_sign": {"agree": 5, "disagree": 1}, "on_each_pair's_order": {"agree": 15, "disagree": 0}}, "PBE0-D3(BJ) against ωB97M-V": {"on_each_member's_sign": {"agree": 6, "disagree": 0}, "on_each_pair's_order": {"agree": 15, "disagree": 0}, "mean_difference": 0.17, "mean_absolute_difference_as_percent_of_the_mean_size": 8.8, "mean_absolute_difference_in_changes_between_members_as_percent_of_their_mean_size": 5.1}, "r²SCAN-D4 against ωB97M-V": {"on_each_member's_sign": {"agree": 5, "disagree": 1}, "on_each_pair's_order": {"agree": 15, "disagree": 0}, "mean_difference": 0.423, "mean_absolute_difference_as_percent_of_the_mean_size": 21.9, "mean_absolute_difference_in_changes_between_members_as_percent_of_their_mean_size": 10.7}, "B2GP-PLYP-D3(BJ) against ωB97M-V": {"on_each_member's_sign": {"agree": 5, "disagree": 1}, "on_each_pair's_order": {"agree": 15, "disagree": 0}, "mean_difference": 0.312, "mean_absolute_difference_as_percent_of_the_mean_size": 16.1, "mean_absolute_difference_in_changes_between_members_as_percent_of_their_mean_size": 15.6}, "CCSD(T) against ωB97M-V": {"on_each_member's_sign": {"agree": 4, "disagree": 1}, "on_each_pair's_order": {"agree": 10, "disagree": 0}, "mean_difference": 0.266, "mean_absolute_difference_as_percent_of_the_mean_size": 14.4, "mean_absolute_difference_in_changes_between_members_as_percent_of_their_mean_size": 8.1}}}, {"quantity": "the threshold at 0 K of dissociative ionisation, in eV", "methods_and_checks": ["A threshold is the least energy that an electron has to bring for the parts at rest, with no barrier or resonance calculated, and a negative one means that the step gives out energy. Single points in PySCF, in a triple-zeta basis with diffuse functions (quadruple zeta for CCSD(T)), on ωB97X-D3(BJ) structures, with a shared spin–orbit shift and, unless the value is vertical, zero-point energy. A member may never have been made. Each ion has the lowest form that any start reached. Other isomers weren't searched for, and may lie lower. The check that follows covers only the members that are marked as within it. On 16 measured thresholds of dissociative ionisation (of halomethanes, three hydrides and three carbonyls), ωB97M-V is off by a mean of 0.25 eV (2.1%), which passes the limit of 3% that was set beforehand, as do its trends."], "members": [{"member": "e⁻ + TiH3Cl → TiH2Cl⁺ (rearranged) + H + 2 e⁻ (X = H)", "note": "TiH2Cl⁺ has 1 new H–H contact at a bonding distance (0.77 Å). So this value isn't comparable with an intact ion's.", "ωB97M-V": 9.61, "PBE0-D3(BJ)": 9.54, "r²SCAN-D4": 9.93, "B2GP-PLYP-D3(BJ)": 9.62, "CCSD(T)": 9.96}, {"member": "e⁻ + TiF3Cl → TiF2Cl⁺ + F + 2 e⁻ (X = F)", "ωB97M-V": 14.83, "PBE0-D3(BJ)": 14.72, "r²SCAN-D4": 14.83, "B2GP-PLYP-D3(BJ)": 14.8, "CCSD(T)": 14.91}, {"member": "e⁻ + TiClBr3 → TiClBr2⁺ + Br + 2 e⁻ (X = Br)", "ωB97M-V": 11.86, "PBE0-D3(BJ)": 11.93, "r²SCAN-D4": 11.99, "B2GP-PLYP-D3(BJ)": 11.95, "CCSD(T)": 11.94}, {"member": "e⁻ + TiCl(NH2)3 → TiCl(NH2)2⁺ + NH2 + 2 e⁻ (X = NH2, amido)", "ωB97M-V": 10.79, "PBE0-D3(BJ)": 10.68, "r²SCAN-D4": 10.62, "B2GP-PLYP-D3(BJ)": 10.74, "CCSD(T)": 10.91}, {"member": "e⁻ + TiCl(OH)3 → TiCl(OH)2⁺ + OH + 2 e⁻ (X = OH, hydroxo)", "ωB97M-V": 12.37, "PBE0-D3(BJ)": 12.27, "r²SCAN-D4": 12.32, "B2GP-PLYP-D3(BJ)": 12.34, "CCSD(T)": 12.47}, {"member": "e⁻ + TiCl(OMe)3 → TiCl(OMe)2⁺ + OCH3 + 2 e⁻ (X = OMe, methoxo)", "ωB97M-V": 11.32, "PBE0-D3(BJ)": 11.18, "r²SCAN-D4": 11.18, "B2GP-PLYP-D3(BJ)": 11.31}], "agreement": {"margin": 0.05, "all methods": {"on_each_member's_sign": {"agree": 6, "disagree": 0}, "on_each_pair's_order": {"agree": 15, "disagree": 0}}, "PBE0-D3(BJ) against ωB97M-V": {"on_each_member's_sign": {"agree": 6, "disagree": 0}, "on_each_pair's_order": {"agree": 15, "disagree": 0}, "mean_difference": -0.0767, "mean_absolute_difference_as_percent_of_the_mean_size": 0.8, "mean_absolute_difference_in_changes_between_members_as_percent_of_their_mean_size": 3.8}, "r²SCAN-D4 against ωB97M-V": {"on_each_member's_sign": {"agree": 6, "disagree": 0}, "on_each_pair's_order": {"agree": 15, "disagree": 0}, "mean_difference": 0.015, "mean_absolute_difference_as_percent_of_the_mean_size": 1.1, "mean_absolute_difference_in_changes_between_members_as_percent_of_their_mean_size": 10.5}, "B2GP-PLYP-D3(BJ) against ωB97M-V": {"on_each_member's_sign": {"agree": 6, "disagree": 0}, "on_each_pair's_order": {"agree": 15, "disagree": 0}, "mean_difference": -0.00333, "mean_absolute_difference_as_percent_of_the_mean_size": 0.3, "mean_absolute_difference_in_changes_between_members_as_percent_of_their_mean_size": 2.7}, "CCSD(T) against ωB97M-V": {"on_each_member's_sign": {"agree": 5, "disagree": 0}, "on_each_pair's_order": {"agree": 10, "disagree": 0}, "mean_difference": 0.146, "mean_absolute_difference_as_percent_of_the_mean_size": 1.2, "mean_absolute_difference_in_changes_between_members_as_percent_of_their_mean_size": 4.8}}}, {"quantity": "the threshold at 0 K of dissociative attachment, with the electron on what remains, in eV", "methods_and_checks": ["A threshold is the least energy that an electron has to bring for the parts at rest, with no barrier or resonance calculated, and a negative one means that the step gives out energy. Single points in PySCF, in a triple-zeta basis with diffuse functions (quadruple zeta for CCSD(T)), on ωB97X-D3(BJ) structures, with a shared spin–orbit shift and, unless the value is vertical, zero-point energy. A member may never have been made. Each ion has the lowest form that any start reached. Other isomers weren't searched for, and may lie lower. Thresholds of attachment aren't checked against measurements."], "members": [{"member": "e⁻ + TiH3Cl → TiH2Cl⁻ + H (X = H)", "ωB97M-V": 0.6, "PBE0-D3(BJ)": 0.6, "r²SCAN-D4": 0.92, "B2GP-PLYP-D3(BJ)": 0.78, "CCSD(T)": 0.9}, {"member": "e⁻ + TiF3Cl → TiF2Cl⁻ + F (X = F)", "note": "CCSD(T) is unsure, since its triples move it by 0.73 eV for this value. The singlet of TiF2Cl⁻ lies too close to its triplet to be sure of its spin.", "ωB97M-V": 3.98, "PBE0-D3(BJ)": 4.06, "r²SCAN-D4": 4.67, "B2GP-PLYP-D3(BJ)": 4.23, "CCSD(T)": 4.33}, {"member": "e⁻ + TiClBr3 → TiClBr2⁻ + Br (X = Br)", "note": "ωB97M-V is 0.73 eV from CCSD(T) for this value, so the main value is unsure. CCSD(T) is unsure, since its triples move it by 1.13 eV for this value.", "ωB97M-V": 0.47, "PBE0-D3(BJ)": 0.95, "r²SCAN-D4": 1.53, "B2GP-PLYP-D3(BJ)": 1.36, "CCSD(T)": 1.2}, {"member": "e⁻ + TiCl(NH2)3 → TiCl(NH2)2⁻ + NH2 (X = NH2, amido)", "note": "ωB97M-V is 0.40 eV from CCSD(T) for this value, so the main value is unsure. CCSD(T) is unsure, since its triples move it by 0.67 eV for this value. Its own record has more doubts.", "ωB97M-V": 2.85, "PBE0-D3(BJ)": 2.93, "r²SCAN-D4": 3.21, "B2GP-PLYP-D3(BJ)": 3.18, "CCSD(T)": 3.25}, {"member": "e⁻ + TiCl(OH)3 → TiCl(OH)2⁻ + OH (X = OH, hydroxo)", "note": "ωB97M-V is 0.39 eV from CCSD(T) for this value, so the main value is unsure. CCSD(T) is unsure, since its triples move it by 0.66 eV for this value. Its own record has more doubts.", "ωB97M-V": 3.6, "PBE0-D3(BJ)": 3.67, "r²SCAN-D4": 4.09, "B2GP-PLYP-D3(BJ)": 3.91, "CCSD(T)": 3.99}, {"member": "e⁻ + TiCl(OMe)3 → TiCl(OMe)2⁻ + OCH3 (X = OMe, methoxo)", "note": "The methods disagree on the spin of TiCl(OMe)2⁻: in CCSD(T) the singlet, at the neutral's structure, is 0.08 eV below the relaxed triplet that is given, in electronic energy. The singlet of TiCl(OMe)2⁻ lies too close to its triplet to be sure of its spin.", "ωB97M-V": 3.18, "PBE0-D3(BJ)": 3.25, "r²SCAN-D4": 3.64, "B2GP-PLYP-D3(BJ)": 3.7}], "agreement": {"margin": 0.05, "all methods": {"on_each_member's_sign": {"agree": 6, "disagree": 0}, "on_each_pair's_order": {"agree": 14, "disagree": 1}}, "PBE0-D3(BJ) against ωB97M-V": {"on_each_member's_sign": {"agree": 6, "disagree": 0}, "on_each_pair's_order": {"agree": 14, "disagree": 1}, "mean_difference": 0.13, "mean_absolute_difference_as_percent_of_the_mean_size": 5.3, "mean_absolute_difference_in_changes_between_members_as_percent_of_their_mean_size": 9.1}, "r²SCAN-D4 against ωB97M-V": {"on_each_member's_sign": {"agree": 6, "disagree": 0}, "on_each_pair's_order": {"agree": 14, "disagree": 1}, "mean_difference": 0.563, "mean_absolute_difference_as_percent_of_the_mean_size": 23.0, "mean_absolute_difference_in_changes_between_members_as_percent_of_their_mean_size": 17.6}, "B2GP-PLYP-D3(BJ) against ωB97M-V": {"on_each_member's_sign": {"agree": 6, "disagree": 0}, "on_each_pair's_order": {"agree": 14, "disagree": 1}, "mean_difference": 0.413, "mean_absolute_difference_as_percent_of_the_mean_size": 16.9, "mean_absolute_difference_in_changes_between_members_as_percent_of_their_mean_size": 16.3}, "CCSD(T) against ωB97M-V": {"on_each_member's_sign": {"agree": 5, "disagree": 0}, "on_each_pair's_order": {"agree": 9, "disagree": 1}, "mean_difference": 0.434, "mean_absolute_difference_as_percent_of_the_mean_size": 18.9, "mean_absolute_difference_in_changes_between_members_as_percent_of_their_mean_size": 9.1}}}]}